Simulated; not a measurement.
{"formula": "Sr2Pd4GaSb3", "space_group": "P-4m2", "property": "plasma frequency and Fermi velocity", "method": {"name": "r²SCAN", "program": "The DFT code and BoltzTraP2 26.3.1", "known_error": "In our tests on 28 metals, its plasma frequencies missed the measured ones by 13% in the median and were mostly too high, most of all in the magnets Fe and FeSn, at 1.7 and 2.6 times the measured."}, "notes": ["BoltzTraP2 interpolated the bands from 1470 irreducible k-points. The sums over the Fermi surface are at 300 K, without spin–orbit coupling. The plasma frequency is Drude's, unscreened. All electrons are taken to have one mean free path λ, which isn't calculated. Correlations that make electrons heavier are left out."], "values": {"plasma_frequency_eV": 4.66, "rms_fermi_velocity_1e5_m_per_s": 5.91, "resistivity_times_mean_free_path_1e-16_ohm_m2": 14.1, "lowest_plasma_frequency_eV": 3.74, "highest_plasma_frequency_eV": 5.06, "resistivity_times_mean_free_path_along_best_axis_1e-16_ohm_m2": 12.0, "resistivity_times_mean_free_path_along_worst_axis_1e-16_ohm_m2": 21.9}, "structure": {"cell": {"a": 4.577, "c": 10.717}, "sites": [["Sr", "2g", 0, 0.5, 0.2486], ["Pd", "1a", 0, 0, 0], ["Pd", "1b", 0.5, 0.5, 0], ["Pd", "2g", 0, 0.5, 0.6218], ["Ga", "1c", 0.5, 0.5, 0.5], ["Sb", "1d", 0, 0, 0.5], ["Sb", "2g", 0, 0.5, 0.8693]], "relaxed_in": "r²SCAN", "starting_structure": "a calculated one from the Alexandria database"}, "ground_state": {"method": "r²SCAN", "program": "dft", "energy_above_hull_meV_per_atom": 24, "magnetic_order": "none"}, "notes_on_the_results": {"notes": ["The plasma frequency is 5.06 eV in the ab plane and 3.74 along c, with a root mean square of 4.66. On their own k-mesh, these sums have 0.53 states per eV and atom at the Fermi level.", "The resistivity times λ is 12.0 × 10⁻¹⁶ Ω m² in the ab plane and 21.9 along c, with a harmonic mean of 14.1."]}, "run_times": {"this_property": ["r²SCAN single point with band energies (10 atoms, 196 k-points, bands at 40 k-points): 23 s on 4 vCPUs (AMD EPYC).", "r²SCAN single point with band energies, 9 runs (10 atoms, 196 k-points): from 13 s (bands at 105 k-points) to 47 s (bands at 320 k-points) on 16 vCPUs (AMD EPYC), summing to 5.0 min.", "BoltzTraP2, band interpolation and Boltzmann transport, 5 runs (10 atoms): from 5 s (6 bands, 40 irreducible k-points) to 24 s (7 bands, 1,470 irreducible k-points) on 4 vCPUs (AMD EPYC), summing to 51 s.", "Together these used 85 vCPU-minutes."]}}